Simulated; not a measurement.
{"formula": "NiPd5Se8", "space_group": "F-43m", "property": "orbital make-up of the electronic states", "method": {"name": "r²SCAN, with Löwdin's projections of the states", "program": "our DFT code", "known_error": "In our tests on 61 crystals, our DFT code and VASP agreed within 0.05 eV on a centre and 1 point on a share nine times in ten, but another choice of orbitals often changes a share by 10 to 60% of itself, and typically moves a centre by 0.1 eV, or by 0.3 for an early metal's d and 0.7 for a metal's p."}, "notes": ["Our DFT code projects the states on free atoms' orbitals, made orthogonal by Löwdin's method, and our own script averages over energy, so counts and shares are approximate.", "A shell's centre is the mean energy of the middle 80% of its filled states, over all its element's atoms, and its marks are the means around their 10% and 90% points. Its count includes its share of the bonds, so a formally empty shell has one too.", "Energies are from the Fermi level, and states are counted down to −12 eV, or −17 for Se 4p. A shell may have gaps between its marks, so its centre is a mean and needn't be a level. Weight in a distant band can pull a mark far out, and the centre too.", "Densities of states are of both spins, and are converged to about 5%, except beside narrow peaks and in dips. Those at the Fermi level are averaged over about 0.1 eV, so beside a steep edge they take in its tail.", "The rest of the states lies in shells that aren't named, such as most elements' outer s, or in no orbital, as between the atoms. Most metals' empty p shells aren't projected on, so their neighbours' counts and shares take in part of that weight.", "These states are calculated without spin–orbit coupling, which would split Se 4p."], "structure": {"cell": {"a": 10.437}, "sites": [["Ni", "4a", 0, 0, 0], ["Pd", "4c", 0.25, 0.25, 0.25], ["Pd", "16e", 0.6254, 0.6254, 0.6254], ["Se", "16e", 0.3848, 0.3848, 0.3848], ["Se", "16e", 0.8706, 0.8706, 0.8706]], "relaxed_in": "r²SCAN", "starting_structure": "a calculated one from the Alexandria database"}, "values": {"filled_shells": {"Ni 3d": {"electrons_per_atom": 8.8, "centre_eV": -1.76, "lower_mark_eV": -3.6, "upper_mark_eV": -0.6}, "Pd 4d": {"electrons_per_atom": 8.8, "centre_eV": -3.8, "lower_mark_eV": -5.7, "upper_mark_eV": -1.9}, "Se 4p": {"electrons_per_atom": 4.4, "centre_eV": -3.91, "lower_mark_eV": -6.1, "upper_mark_eV": -1.0}}, "states_at_the_fermi_level_per_eV_per_atom": 0.53, "mean_states_per_eV_per_atom_in_ranges_from_the_fermi_level": {"−1.5 to 0 eV": 0.61, "−0.3 to 0 eV": 0.42, "0 to 0.3 eV": 0.62, "0 to 1.5 eV": 0.68}, "shares_at_the_fermi_level_percent": {"Se 4p": 52, "Pd 4d": 26, "Ni 3d": 14, "the rest": 8}, "states_at_the_fermi_level_per_eV_per_atom_of_its_element": {"Ni 3d": 1.01, "Pd 4d": 0.39, "Se 4p": 0.48}}, "ground_state": {"method": "r²SCAN", "program": "our DFT code", "energy_above_hull_meV_per_atom": 44, "magnetic_order": "none"}, "notes_on_the_results": {"notes": ["Within 1.5 eV of the Fermi level the density of states, per eV and atom and averaged over about 0.1 eV, is highest (1.06) at −1.35 eV. It stays above half of that from −1.73 to −0.78 eV, which reaches beyond those 1.5 eV. Within 1.5 eV of the Fermi level it is lowest (0.38) at −0.65 eV."]}, "run_times": {"this_property": ["Our DFT code, r²SCAN single point with density of states (14 atoms, 6×6×6 k-mesh, 11×11×11 k-mesh for the density of states): 55 s on 16 vCPUs (Intel Xeon)."]}}